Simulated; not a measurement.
{"material": "Zn(0001) on VB(101) (CrB structure)", "family": "metal films on borides", "design": {"metal": "Zn(0001)", "substrate": "VB(101)"}, "interface": "Zn(0001) on VB(101) (CrB structure)", "metal_structure": "hcp", "model": "A clean film on a clean face, at 0 K. It is strained to a common cell with at least six of its atoms to a layer, and never to a smaller one or a multiple of that, even where the two lattices match, so it usually meets the face at many different sites. The work of adhesion is the work to part them, or twice the metal's surface energy if that is less. The contact angle follows from it by the Young–Dupré equation.", "method": "r²SCAN+rVV10 with PAW at 450 eV, in the DFT code. The learned potential PET-MAD searched for the face's reconstruction and the film's placing, and DFT relaxed the lowest that it found, with the ceramic's lower half held and the film's outer layers rigid. There is no dipole correction. Each material's crystal and surface energy, and an insulator's band edges, were calculated once beforehand, and aren't among this design's timed runs.", "check_against_measurements": {"summary": "The work of adhesion was compared with published wetting, mostly read at second hand (Samsonov 1973, Passerone 2006 and 2007, and others). Nearly all is of liquid drops, whose works were divided by 0.78, the median ratio of the liquids' measured tensions to the calculated surface energies. On 18 pairs, changes were 1.21 J/m² off, against 1.36 for predicting none. All 18 were calculated to wet fully, though 13 were measured at over 90°, perhaps on oxidised faces. Each value is then twice the metal's surface energy, whatever the substrate. With one disputed pair, Cu on TiB₂, the method is no better than predicting no change. The height is unchecked. Those pairs are all on TiB₂, ZrB₂ and HfB₂, so the other borides are unchecked, as are films of Sb, Bi and compounds.", "properties": {"work of adhesion": {"bar": "missed, with an error in a change of 1.21 J/m² where at most 0.45 was allowed, and 55% of signs right where 80% were needed", "least_change_taken_as_resolved": "1.3 J/m²"}}}, "known_limit": "The work to part is the strained film's, while the metal's surface energy is the unstrained one. The contact angle, the cap on the work of adhesion and any interface energy therefore mix the two, and may be biased where the strain changes the film's area by over 5%, as it does in this cell. The size of that bias wasn't calculated.", "work_of_adhesion_J_per_m2": 1.15, "work_to_part_J_per_m2": 2.68, "work_to_part_before_sides_relax_J_per_m2": 3.34, "work_to_part_by_PET_MAD_J_per_m2": 2.54, "given_back_as_sides_relax_J_per_m2": {"film": 0.58, "ceramic": 0.09}, "contact_angle_degrees": 0, "metal_surface_energy_J_per_m2": 0.58, "ceramic_surface_energy_mean_of_both_faces_J_per_m2": 3.91, "first_layer_above_highest_ceramic_atom_angstrom": 1.71, "first_layer_to_nearest_ceramic_atom": {"Zn–V": {"least_angstrom": 2.57, "mean_angstrom": 2.61, "film_atoms": 6, "film_atoms_near_the_least": 6, "near_means_within_angstrom": 0.35}, "Zn–B": {"least_angstrom": 2.18, "mean_angstrom": 2.34, "film_atoms": 6, "film_atoms_near_the_least": 6, "near_means_within_angstrom": 0.35}}, "in_the_top_angstrom_of_a_cell_of_the_bare_face": "4 B and 2 V", "area_angstrom2": 33.8, "film_principal_strains": [0.0179, -0.0673], "angle_as_laid_between_film_shortest_in_plane_bond_and_face_shortest_repeat_degrees": 32.2, "k_mesh": [6, 3, 1], "crystals": ["VB is indexed in Cmcm, with a = 3.025 Å, b = 7.993 Å, c = 2.954 Å, as DFT relaxed it. It started from the Crystallography Open Database's entry 2107291, which PET-MAD relaxed first."], "structure_relaxed_by_PET_MAD": {"cell_angstrom": [[4.228, 0.0, 0.0], [0.0, 7.993, 0.0], [0.0, 0.0, 27.604]], "elements": ["V", "V", "B", "B", "V", "V", "B", "B", "V", "V", "B", "B", "V", "V", "B", "B", "V", "B", "V", "B", "V", "V", "B", "B", "V", "V", "B", "B", "V", "V", "B", "B", "Zn", "Zn", "Zn", "Zn", "Zn", "Zn", "Zn", "Zn", "Zn", "Zn", "Zn", "Zn", "Zn", "Zn", "Zn", "Zn", "Zn", "Zn", "Zn", "Zn", "Zn", "Zn", "Zn", "Zn"], "positions_angstrom": [[0.553, 5.207, 5.536], [2.667, 6.782, 5.536], [0.595, 7.44, 5.5], [2.708, 4.549, 5.5], [1.637, 1.156, 6.544], [3.752, 2.84, 6.545], [1.644, 3.463, 6.384], [3.758, 0.533, 6.384], [2.731, 5.187, 7.592], [0.617, 6.803, 7.592], [2.738, 7.508, 7.57], [0.624, 4.482, 7.57], [3.812, 1.181, 8.627], [1.698, 2.816, 8.627], [3.812, 3.495, 8.627], [1.698, 0.502, 8.627], [0.668, 5.181, 9.714], [0.67, 7.484, 9.709], [2.782, 6.808, 9.716], [2.784, 4.505, 9.706], [1.751, 1.183, 10.749], [3.868, 2.814, 10.747], [1.753, 3.496, 10.751], [3.865, 0.499, 10.75], [2.825, 5.137, 11.835], [0.709, 6.848, 11.849], [2.817, 7.516, 11.83], [0.705, 4.479, 11.827], [3.918, 1.211, 12.818], [1.822, 2.805, 12.843], [3.916, 3.418, 12.851], [1.794, 0.586, 12.864], [7.027, 6.768, 13.868], [4.823, 7.743, 14.786], [6.835, 9.217, 15.064], [4.7, 10.664, 15.022], [6.9, 12.215, 14.983], [4.91, 5.178, 13.883], [3.846, 6.108, 16.512], [5.963, 7.497, 17.093], [3.842, 8.834, 17.41], [5.957, 10.241, 17.373], [3.865, 11.616, 17.301], [5.983, 4.991, 17.476], [6.613, 6.224, 19.734], [4.499, 7.556, 19.734], [6.613, 8.888, 19.734], [4.499, 10.22, 19.734], [6.613, 11.552, 19.734], [4.499, 4.891, 19.734], [3.794, 6.224, 22.104], [5.908, 7.556, 22.104], [3.794, 8.888, 22.104], [5.908, 10.22, 22.104], [3.794, 11.552, 22.104], [5.908, 4.891, 22.104]]}, "structure_relaxed_by_DFT": {"cell_angstrom": [[4.228, 0.0, 0.0], [0.0, 7.993, 0.0], [0.0, 0.0, 27.604]], "elements": ["V", "V", "B", "B", "V", "V", "B", "B", "V", "V", "B", "B", "V", "V", "B", "B", "V", "B", "V", "B", "V", "V", "B", "B", "V", "V", "B", "B", "V", "V", "B", "B", "Zn", "Zn", "Zn", "Zn", "Zn", "Zn", "Zn", "Zn", "Zn", "Zn", "Zn", "Zn", "Zn", "Zn", "Zn", "Zn", "Zn", "Zn", "Zn", "Zn", "Zn", "Zn", "Zn", "Zn"], "positions_angstrom": [[0.553, 5.207, 5.536], [2.667, 6.782, 5.536], [0.595, 7.44, 5.5], [2.708, 4.549, 5.5], [1.637, 1.156, 6.544], [3.752, 2.84, 6.545], [1.644, 3.463, 6.384], [3.758, 0.533, 6.384], [2.731, 5.187, 7.592], [0.617, 6.803, 7.592], [2.738, 7.508, 7.57], [0.624, 4.482, 7.57], [3.812, 1.181, 8.627], [1.698, 2.816, 8.627], [3.812, 3.495, 8.627], [1.698, 0.502, 8.627], [0.66, 5.177, 9.707], [0.666, 7.487, 9.707], [2.776, 6.812, 9.708], [2.777, 4.502, 9.707], [1.751, 1.189, 10.727], [3.865, 2.812, 10.738], [1.745, 3.496, 10.744], [3.86, 0.501, 10.735], [2.814, 5.133, 11.818], [0.704, 6.861, 11.819], [2.818, 7.51, 11.833], [0.698, 4.487, 11.836], [3.925, 1.214, 12.789], [1.816, 2.796, 12.814], [3.915, 3.42, 12.864], [1.801, 0.59, 12.848], [7.028, 6.749, 13.88], [4.829, 7.765, 14.774], [6.838, 9.204, 15.014], [4.733, 10.664, 15.026], [6.963, 12.189, 14.863], [4.934, 5.215, 13.886], [3.852, 6.082, 16.434], [5.984, 7.464, 17.119], [3.875, 8.817, 17.333], [5.985, 10.235, 17.32], [3.871, 11.614, 17.275], [5.989, 4.957, 17.381], [6.627, 6.236, 19.636], [4.513, 7.569, 19.636], [6.627, 8.901, 19.636], [4.513, 10.233, 19.636], [6.627, 11.565, 19.636], [4.513, 4.904, 19.636], [3.808, 6.236, 22.006], [5.922, 7.569, 22.006], [3.808, 8.901, 22.006], [5.922, 10.233, 22.006], [3.808, 11.565, 22.006], [5.922, 4.904, 22.006]]}, "work_of_adhesion_is_capped": "The calculated work to part is larger than the metal's own work of cohesion, so the work of adhesion is the latter. The work to part is the interface's, and a margin of under about 0.1 J/m² doesn't settle which would break first.", "run_times": ["search of a film's placings with PET-MAD (56 atoms): 58 s on 16 vCPUs (AMD EPYC).", "r²SCAN+rVV10 relaxation of a slab, 5 runs (24 to 56 atoms): 37 to 237 s each on 16 vCPUs (AMD EPYC, Intel Xeon)."]}